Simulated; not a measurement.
{"series": "Exchange of hydroxide, oxide or water for C₂H₅NO₂, to give Si(IV) with n × glycinate, at a net charge of −2", "what_changes": "the number of ligands, n", "about": "These values are gathered from the members' own records, and the series may have further members that aren't given here. A pair of members is compared in the methods that have both. The methods disagree on it if two put it in opposite orders, each by more than any stated margin, and it's otherwise too close to tell if one is within that margin. Signs are counted likewise. A percentage is null where the mean size is within the margin. Agreement between methods doesn't show that they're right.", "quantities": [{"quantity": "log₁₀ K of exchange, with 12 outer waters", "methods_and_checks": ["Single points in def2-TZVPD and SMD water, with any CCSD(T) in a local approximation (DLPNO) and near its basis limit, on B3LYP-D4's structures and vibrations of the lowest forms that a learned potential proposed, at 25 °C. Any CCSD(T) has ωB97M-V's outer waters. All methods share their arrangements, which scatter by about 6 kJ/mol a solute, so small differences between members may be chance. We found too few measured constants of this sort to check it. As a rough guide, this is the check of our binding constants. Against 553 binding constants that were measured, or follow from measured constants, ωB97M-V's values with 12 outer waters were 2.5 powers of ten off on average (50% of their mean size), with a mean error of +1.8."], "members": [{"member": "n = 1", "note": "[SiO₂(OH)₂]²⁻ + C₂H₅NO₂ + H₂O ⇌ [Si(C₂H₄NO₂)(OH)₅]²⁻.", "ωB97M-V": -7.6, "PBE0-D3(BJ)": -11.2, "r²SCAN-D4": -10.7, "CCSD(T)": -9.1}, {"member": "n = 2", "note": "[Si(C₂H₄NO₂)(OH)₅]²⁻ + C₂H₅NO₂ ⇌ [Si(C₂H₄NO₂)₂(OH)₄]²⁻ + H₂O.", "ωB97M-V": -0.9, "PBE0-D3(BJ)": -2.0, "r²SCAN-D4": -3.8, "CCSD(T)": -0.7}], "agreement": {"margin": 0.5, "all methods": {"on_each_member's_sign": {"agree": 2, "disagree": 0}, "on_each_pair's_order": {"agree": 1, "disagree": 0}}, "PBE0-D3(BJ) against ωB97M-V": {"on_each_member's_sign": {"agree": 2, "disagree": 0}, "on_each_pair's_order": {"agree": 1, "disagree": 0}, "mean_difference": -2.35, "mean_absolute_difference_as_percent_of_the_mean_size": 55.3, "mean_absolute_difference_in_changes_between_members_as_percent_of_their_mean_size": 37.3}, "r²SCAN-D4 against ωB97M-V": {"on_each_member's_sign": {"agree": 2, "disagree": 0}, "on_each_pair's_order": {"agree": 1, "disagree": 0}, "mean_difference": -3.0, "mean_absolute_difference_as_percent_of_the_mean_size": 70.6, "mean_absolute_difference_in_changes_between_members_as_percent_of_their_mean_size": 3.0}, "CCSD(T) against ωB97M-V": {"on_each_member's_sign": {"agree": 2, "disagree": 0}, "on_each_pair's_order": {"agree": 1, "disagree": 0}, "mean_difference": -0.65, "mean_absolute_difference_as_percent_of_the_mean_size": 20.0, "mean_absolute_difference_in_changes_between_members_as_percent_of_their_mean_size": 25.4}}}, {"quantity": "log₁₀ K of exchange, with no outer waters", "methods_and_checks": ["Single points in def2-TZVPD and SMD water, with any CCSD(T) in a local approximation (DLPNO) and near its basis limit, on B3LYP-D4's structures and vibrations of the lowest forms that a learned potential proposed, at 25 °C. Each species' form was chosen by ωB97M-V, allowing for outer waters, and so needn't be its lowest without them, or in another method. We found too few measured constants of this sort to check it. As a rough guide, this is the check of our binding constants. Against 553 binding constants that were measured, or follow from measured constants, ωB97M-V's values with no outer waters were 9.3 powers of ten off on average (185% of their mean size), with a mean error of +9.3."], "members": [{"member": "n = 1", "note": "[SiO₂(OH)₂]²⁻ + C₂H₅NO₂ + H₂O ⇌ [Si(C₂H₄NO₂)(OH)₅]²⁻.", "ωB97M-V": -0.5, "PBE0-D3(BJ)": -1.7, "r²SCAN-D4": -0.7, "LC-ωPBE-D3(BJ)": -1.5, "CCSD(T)": -2.0}, {"member": "n = 2", "note": "[Si(C₂H₄NO₂)(OH)₅]²⁻ + C₂H₅NO₂ ⇌ [Si(C₂H₄NO₂)₂(OH)₄]²⁻ + H₂O.", "ωB97M-V": 2.5, "PBE0-D3(BJ)": 3.0, "r²SCAN-D4": 1.7, "LC-ωPBE-D3(BJ)": 3.3, "CCSD(T)": 2.8}], "agreement": {"margin": 0.5, "all methods": {"on_each_member's_sign": {"agree": 1, "disagree": 0, "too_close_to_tell": 1}, "on_each_pair's_order": {"agree": 1, "disagree": 0}}, "PBE0-D3(BJ) against ωB97M-V": {"on_each_member's_sign": {"agree": 1, "disagree": 0, "too_close_to_tell": 1}, "on_each_pair's_order": {"agree": 1, "disagree": 0}, "mean_difference": -0.35, "mean_absolute_difference_as_percent_of_the_mean_size": 56.7, "mean_absolute_difference_in_changes_between_members_as_percent_of_their_mean_size": 56.7}, "r²SCAN-D4 against ωB97M-V": {"on_each_member's_sign": {"agree": 1, "disagree": 0, "too_close_to_tell": 1}, "on_each_pair's_order": {"agree": 1, "disagree": 0}, "mean_difference": -0.5, "mean_absolute_difference_as_percent_of_the_mean_size": 33.3, "mean_absolute_difference_in_changes_between_members_as_percent_of_their_mean_size": 20.0}, "LC-ωPBE-D3(BJ) against ωB97M-V": {"on_each_member's_sign": {"agree": 1, "disagree": 0, "too_close_to_tell": 1}, "on_each_pair's_order": {"agree": 1, "disagree": 0}, "mean_difference": -0.1, "mean_absolute_difference_as_percent_of_the_mean_size": 60.0, "mean_absolute_difference_in_changes_between_members_as_percent_of_their_mean_size": 60.0}, "CCSD(T) against ωB97M-V": {"on_each_member's_sign": {"agree": 1, "disagree": 0, "too_close_to_tell": 1}, "on_each_pair's_order": {"agree": 1, "disagree": 0}, "mean_difference": -0.6, "mean_absolute_difference_as_percent_of_the_mean_size": 60.0, "mean_absolute_difference_in_changes_between_members_as_percent_of_their_mean_size": 60.0}}}, {"quantity": "the product's shortest bond from the centre to that ligand, in Å", "methods_and_checks": ["B3LYP-D4 in C-PCM water, with no outer waters. Each species' form was chosen by ωB97M-V, allowing for outer waters, and so needn't be its lowest without them, or in another method."], "members": [{"member": "n = 1", "note": "In [Si(C₂H₄NO₂)(OH)₅]²⁻.", "B3LYP-D4": 2.154}, {"member": "n = 2", "note": "In [Si(C₂H₄NO₂)₂(OH)₄]²⁻.", "B3LYP-D4": 2.011}]}]}